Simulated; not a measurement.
{"formula": "MnCu7", "space_group": "Fm-3m", "property": "dilute substitutional solute", "of": {"solute": "Al"}, "method": {"name": "r²SCAN supercell, relaxed in a fixed cell and corrected for its strain", "program": "dft", "known_error": "In pure non-magnetic metals, plain r²SCAN missed 22 measured heats of solution by 0.13 eV on average and up to 0.5, 32 changes of volume by 0.6 Å³ and up to 3.8, with transition metals' the worst, and 18 bindings with a vacancy by 0.07 eV and up to 0.2, and all three heats at saturation were 0.3 to 0.7 eV too high; no compound was checked; no magnet was checked in this functional."}, "notes": ["One atom of Al took the place of one of Mn or Cu in an antiferromagnetic supercell of 64 atoms that repeats every 10.2 Å, and the atoms were relaxed in the fixed cell. Each of four unlike sites was calculated.", "No site between the atoms was calculated. Each relaxation kept its starting symmetry, so a lower form with less would have been missed. Zero-point motion and the entropy of vibrations are left out.", "An element's sites are numbered in the order in which the structure lists them.", "The remaining notes are on the crystal's structure and ground state.", "r²SCAN can give a metal moments that are too large, or that the real one lacks, and can choose the wrong order."], "caution": "The crystal's structure or ground state is in some doubt; see the notes after the results.", "structure": {"cell": {"a": 7.248}, "sites": [["Mn", "4a", 0, 0, 0], ["Cu", "4b", 0.5, 0.5, 0.5], ["Cu", "24d", 0, 0.25, 0.25]], "relaxed_in": "r²SCAN", "starting_structure": "an ordered model of a disordered alloy, made by putting other elements into a structure from the Materials Project or the Crystallography Open Database and relaxing it with the learned potential PET-OMat"}, "values": {"replaces": "Mn", "heat_of_solution_from_its_element_eV": -1.02, "chemical_potential_of_the_replaced_atom_for_that_heat_from_its_element_eV": -0.18, "heat_of_solution_at_saturation_eV": -0.2, "change_of_volume_Å3_per_solute_atom": -1.0}, "ground_state": {"method": "r²SCAN", "program": "dft", "energy_above_hull_meV_per_atom": 37, "magnetic_order": "antiferromagnetic"}, "notes_on_the_results": {"notes": ["Its heat of solution on Mn is −1.02 eV, counted from fcc Al (space group Fm-3m), so dissolving it gives off heat. That is for the growth of the host that favours the solute most, with a chemical potential, counted from the element at 0 K, of −0.18 eV for Mn, in equilibrium with elemental Cu. It would be −0.90 eV on Cu1, −0.67 eV on Cu2 and −0.65 eV on Cu2, in the growth that favours each. At saturation the heat on Mn is −0.20 eV, with chemical potentials, counted from the elements at 0 K, of −0.82 eV for Al and −0.18 eV for Mn, in equilibrium with elemental Cu and solid Mn₂Cu₃Al from the Materials Project. With little or no cost even then, it may dissolve far beyond the dilute limit, or form a compound that isn't listed. The host lies 37 meV per atom above its competing phases, which set the chemical potentials. Its own atoms' are on average that much higher, and one element's may be several times that, which would shift the heats.", "Relaxing moves the nearest atoms: 12 Cu by 0.01 Å inwards on average. By the cell's stress and the host's bulk modulus, each atom of Al would shrink the crystal by 1.0 Å³, or 8% of a mean atom's volume. The Al itself has next to no moment. The cell has a net moment of 4.11 μB.", "The remaining notes are on the crystal's structure and ground state.", "In its magnetic order, a distortion strains the crystal by up to 0.5%, which is averaged out in the structure that is given."]}, "run_times": {"this_property": ["Choice of a supercell: 2 s on 16 vCPUs (AMD EPYC).", "r²SCAN single point, 6 runs (spin-polarised): from 27 s (16 atoms, 800 k-points) to 4.6 min (64 atoms, 200 k-points) on 16 vCPUs (AMD EPYC), summing to 13 min.", "r²SCAN single point (64 atoms, 200 k-points, spin-polarised): 7.7 min on 32 vCPUs (AMD EPYC).", "r²SCAN relaxation in a fixed cell, 8 runs (64 atoms, 3×3×3 k-mesh, spin-polarised, 4 steps): 53 s to 4.2 min each on 16 vCPUs (AMD EPYC), summing to 16 min.", "Together these used 12 vCPU-hours.", "Its runs, timed or not, include those on the perfect crystal, but not any shared ones behind its elements' energies and its competing phases."]}}